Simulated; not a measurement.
{"formula": "Ni9S8", "space_group": "C222", "property": "Bader charges", "method": {"name": "r²SCAN, with Bader's analysis of the density", "program": "our DFT code", "known_error": "In our tests on over 100 crystals, our DFT code's and VASP's mean charges of an element differed by 0.01 e in the median, and by about 0.3 e at most, in perchlorates, where our DFT code's match a calculation with all the electrons."}, "notes": ["Sites are numbered by element in the order of the structure's list, and are given only where an element's atoms differ by 0.05 e or more.", "A Bader charge is not an oxidation state: in a salt it's usually smaller, and in an alloy it also counts how the atoms share the space.", "Our own script averages the atoms' charges, and gives any maximum of the density on a bond between two like atoms of a non-metal or metalloid to those atoms.", "Electrons between the atoms, as in an electride, count as an atom's unless the density has a maximum there."], "structure": {"cell": {"a": 9.213, "b": 11.081, "c": 9.308}, "sites": [["Ni", "2a", 0, 0, 0], ["Ni", "2c", 0.5, 0, 0.5], ["Ni", "4e", 0.2783, 0, 0], ["Ni", "4h", 0, 0.2636, 0.5], ["Ni", "4j", 0, 0.5, 0.2151], ["Ni", "4k", 0.25, 0.25, 0.7301], ["Ni", "8l", 0.1258, 0.0875, 0.3736], ["Ni", "8l", 0.1265, 0.3171, 0.1218], ["S", "8l", 0.1184, 0.3486, 0.8803], ["S", "8l", 0.1195, 0.1211, 0.6138], ["S", "8l", 0.1322, 0.1164, 0.1342], ["S", "8l", 0.1326, 0.3846, 0.3607]], "relaxed_in": "r²SCAN", "starting_structure": "a calculated one from the Materials Project"}, "values": {"mean_charges_e": {"Ni": 0.53, "S": -0.6}, "charges_of_unlike_sites_e": {"Ni1": 0.52, "Ni2": 0.52, "Ni3": 0.47, "Ni4": 0.49, "Ni5": 0.48, "Ni6": 0.53, "Ni7": 0.61, "Ni8": 0.54}, "mean_basin_volumes_Å3": {"Ni": 10.7, "S": 17.7}}, "ground_state": {"method": "r²SCAN", "program": "our DFT code", "energy_above_hull_meV_per_atom": 17, "magnetic_order": "none"}, "run_times": {"this_property": ["Our DFT code, r²SCAN single point with Bader charges (34 atoms, 192 k-points): 82 s on 16 vCPUs (Intel Xeon)."]}}